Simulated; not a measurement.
{"formula": "RuSi", "space_group": "P2_13", "property": "core-level binding energy in X-ray photoemission", "of": {"line": "Ru 3d5/2"}, "method": {"name": "HSE06 without the valence electrons' spin–orbit coupling, with a core electron taken out of one atom in a supercell of 64 atoms, and the valence electrons relaxed (ΔSCF)", "program": "dft", "known_error": "In our tests without moments, this calculation in HSE06 put 15 measured lines of elements past Ti too low by 0.4 to 2.8 eV, so only differences between one element's crystals should be set against measurements."}, "notes": ["The hole leaves the supercell charged. The DFT code adds 0.06 eV for its periodic images, with the electrons' permittivity of 34.2 that it gives in r²SCAN.", "Counted from the valence band's top, an energy tells as much of that top as of the atom's charge, and a spectrum that is counted from the Fermi level would lie higher.", "The energies are the calculation's own, with no measured line to set their scale. In the supercell, the DFT code's search for a lower state of the electrons was off. Satellites, vibrations and surfaces are left out.", "The remaining notes are on the crystal's structure and ground state.", "In an intermetallic compound, boride, carbide or silicide of a transition metal, the gap in r²SCAN can be too wide as well as too narrow."], "values": {"binding_energy_from_the_valence_band_top_eV": 278.3, "counted_from": "the valence band's top"}, "structure": {"cell": {"a": 4.705}, "sites": [["Ru", "4a", 0.1207, 0.1207, 0.1207], ["Si", "4a", 0.4125, 0.4125, 0.4125]], "relaxed_in": "r²SCAN", "starting_structure": "a calculated one from the Materials Project"}, "ground_state": {"method": "r²SCAN", "program": "dft", "energy_above_hull_meV_per_atom": 0, "magnetic_order": "none"}, "notes_on_the_results": {"notes": ["The same calculation in plain r²SCAN gives 280.27 eV. Part of that difference is the core's own, and alike in all of the element's crystals.", "The energies include +0.05 eV, by which a finer search of the k-points moves their zero in the ground state's own functional."]}, "run_times": {"this_property": ["HSE06 single point (8 atoms, 6×6×6 k-mesh): 14 s on 16 vCPUs (AMD EPYC).", "r²SCAN DFPT permittivity and Born charges with their ground state (8 atoms, 432 k-points, 1,024-point k-mesh for the density and further k-points of its own for the field's response): 25 s on 16 vCPUs (AMD EPYC).", "pydefect, image-charge correction: 2 s on 4 vCPUs (AMD EPYC).", "HSE06 ΔSCF core-level binding energy from a ground state and a spin-polarised core-hole run (64 atoms, 3×3×3 k-mesh): 31 min on 32 vCPUs (AMD EPYC).", "r²SCAN single point (8 atoms, 6×6×6 k-mesh): 5 s on 4 vCPUs (AMD EPYC).", "r²SCAN ΔSCF core-level binding energy from a ground state and a spin-polarised core-hole run (64 atoms, 3×3×3 k-mesh): 2.7 min on 16 vCPUs (AMD EPYC).", "Together these used 17 vCPU-hours."]}}